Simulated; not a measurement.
{"series": "Knocking atoms off bare Al(110), then modified (added Cl: 4 in the cell, or 4.4 per nm²), along the normal", "what_changes": "the kicked atoms", "about": "These values are gathered from the members' own records, and the series may have further members that aren't given here. A pair of members is compared in the methods that have both. The methods disagree on it if two put it in opposite orders, each by more than any stated margin, and it's otherwise too close to tell if one is within that margin. Signs are counted likewise. A percentage is null where the mean size is within the margin. Agreement between methods doesn't show that they're right.", "quantities": [{"quantity": "the least kick that takes it off, in eV", "methods_and_checks": ["Molecular dynamics in r²SCAN in VASP, on few k-points, with each threshold found to within 3%. Where surfaces are compared, each has one site, chosen for its few bonds to the host, and beside a foreign atom if any is. It needn't be the easiest site. A group's atoms all get the same velocity, and the threshold for a recoil of just one of them could be quite different. A sample was searched again in other functionals. Three thresholds in r²SCAN were checked against electron-beam damage. A threshold's largest part is the energy to free an atom, which was checked by 24 elements' cohesive energies, without zero-point or spin–orbit terms. In r²SCAN those are a mean of 0.36 eV (6%) off, and the differences between elements 0.51 eV (25%), of which 94% have the right sign. The three thresholds meet the marks that were set beforehand, but those differences miss theirs, of 20%, so a comparison between elemental solids is rough."], "members": [{"member": "Al from atom 57, with 9 bonds to Al and Cl", "note": "It probably has to squeeze past another atom.", "r²SCAN": 9.89, "PBEsol": 10.8, "RPBE": 7.31}, {"member": "AlCl from atom 57, with 9 bonds to Al and Cl", "note": "It probably has to squeeze past another atom.", "r²SCAN": 3.15}, {"member": "Cl from atom 65, with 1 bond to Al", "r²SCAN": 4.96}]}, {"quantity": "the frozen removal energy, in eV", "methods_and_checks": ["In VASP, on few k-points. The energy to take the kicked atoms far away with every atom frozen, theirs and the slab's, as single points on the r²SCAN structure. The slab and the free atoms are each neutral, and each the lowest that a few starting spins led to. The other methods start from r²SCAN's electronic states, and only rVV10 has long-range dispersion. Nothing relaxes, so it's more than a desorption energy. It can't be measured."], "members": [{"member": "Al from atom 57, with 9 bonds to Al and Cl", "r²SCAN": 4.14, "r²SCAN+rVV10": 4.32, "PBEsol": 4.46, "RPBE": 3.5}, {"member": "AlCl from atom 57, with 9 bonds to Al and Cl", "r²SCAN": 2.87, "r²SCAN+rVV10": 3.15, "PBEsol": 3.03, "RPBE": 1.99}, {"member": "Cl from atom 65, with 1 bond to Al", "r²SCAN": 3.77, "r²SCAN+rVV10": 3.86, "PBEsol": 3.91, "RPBE": 3.48}], "agreement": {"margin": 0.1, "all methods": {"on_each_member's_sign": {"agree": 3, "disagree": 0}, "on_each_pair's_order": {"agree": 2, "disagree": 0, "too_close_to_tell": 1}}, "r²SCAN+rVV10 against r²SCAN": {"on_each_member's_sign": {"agree": 3, "disagree": 0}, "on_each_pair's_order": {"agree": 3, "disagree": 0}, "mean_difference": 0.183, "mean_absolute_difference_as_percent_of_the_mean_size": 5.1, "mean_absolute_difference_in_changes_between_members_as_percent_of_their_mean_size": 15.0}, "PBEsol against r²SCAN": {"on_each_member's_sign": {"agree": 3, "disagree": 0}, "on_each_pair's_order": {"agree": 3, "disagree": 0}, "mean_difference": 0.207, "mean_absolute_difference_as_percent_of_the_mean_size": 5.8, "mean_absolute_difference_in_changes_between_members_as_percent_of_their_mean_size": 14.2}, "RPBE against r²SCAN": {"on_each_member's_sign": {"agree": 3, "disagree": 0}, "on_each_pair's_order": {"agree": 2, "disagree": 0, "too_close_to_tell": 1}, "mean_difference": -0.603, "mean_absolute_difference_as_percent_of_the_mean_size": 16.8, "mean_absolute_difference_in_changes_between_members_as_percent_of_their_mean_size": 46.5}}}]}